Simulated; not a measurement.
{"film": "amorphous In–Ga–Zn oxide (In:Ga:Zn = 2:1:1)", "defect": "one added H", "series": "Added H atoms in amorphous In–Ga–Zn oxide (In:Ga:Zn = 2:1:1), from site to site", "method": "Plane-wave PAW DFT in our DFT code, at the one k-point (¼, ¼, ¼) and at the film's own fixed lattice. r²SCAN found the structures, with the middle of a smooth cutoff at 330 eV in the searches and then at 540 eV. HSE06, DD-PBE0 and HISS are single points at those structures, at 510 eV. DD-PBE0 has 1/ε∞ = 0.267 of exact exchange, by the film's calculated ε∞, and HISS is a double range-separated hybrid. An even number of electrons was relaxed without spin, and then tested for a lower magnetic state in r²SCAN, but in the hybrids only at saddles with a narrow gap. \"HSE06, relaxed\" is no single point, but has each structure converged again in HSE06. At each charge DFT relaxed starting structures about the site, and for a full shell that stayed there a learned potential proposed more. The lowest form at the site was taken, which needn't be the lowest in the cell. Where hops were searched, it then settled, step by step, into any lower minimum that it reaches with its electrons kept, either over less than 0.2 eV or, if that minimum is no hop away, by a way no higher than its lowest hop. Values are for the settled form unless they say otherwise. H was searched throughout one sphere, of radius 3.5 Å about an O, so its forms lie at different places. At +1 it's a hydroxyl. At −1 it was searched as H⁻ on metal, and separately as a hydroxyl beside two electrons that metals trap within 4.2 Å of the H, and a level takes the lower of those in each method unless it says otherwise. That second search mostly began by drawing two metals together as the O between them made way. It had no learned potential, hops or settling, so how fast its form arises is unknown, and charge 0 wasn't started from it. A hop moves an O or H by over 1.5 Å to another site, or changes what an H is bonded to. It keeps any trapped electrons at every minimum and saddle on its way, and in r²SCAN has a barrier back of at least 0.15 eV. Its barrier is r²SCAN's highest saddle over the start, with no zero-point energy or correction for images. Where it has several, those within 0.1 eV of that one were tested too, and some lower ones, as where its prefactor is large. Its rate adds the waiting time over any of them that lengthens the wait by a quarter or more in some method. An untested one may still be the slowest. A rate is along that one way, and counts no time in any minimum but the start. A hop's end may fall further. A single hop may be undone, so these aren't the activation energies of diffusion. Climbing-image nudged elastic bands (NEBs) ran towards the likeliest neighbouring minima. A saddle was sought at each hump, and any that converged was relaxed down both sides, until saddles, or NEBs with no hump, joined the two ends, or a few rounds had run. The lowest hops found are given, with each sort of end in turn. Rates are from harmonic transition-state theory with quantum modes and no thermal expansion, times Skodje and Truhlar's tunnelling factor for a parabolic barrier. A prefactor is one saddle's rate divided by exp(−barrier/kT), so it includes the zero-point energy, which the barrier leaves out. Every method's rate has r²SCAN's prefactor, in which any other mode within 15 cm⁻¹ of zero counts as 15. The modes are the whole cell's, at the lower cutoff. Structures and charges are r²SCAN's. In, Ga and Zn count as bonded to O within 2.65, 2.35 and 2.5 Å, and to H within 2.45, 2.2 and 2.25. A bond to O is broken or made if it passes that by 0.15 Å on both sides. Coordinates are in Å from the O, the vacant site, the H or the middle of two H.", "film's_making": "The film is modelled by 8 cubic, periodic and stoichiometric cells of 171 atoms, with no surface and no hydrogen of their own. A learned potential cooled each from a melt, at 10 K/ps from 1,900 to 700 K, at no pressure. r²SCAN relaxed the cells to zero pressure, though a cube keeps a shear stress of about 1 GPa, and aged them: it put a vacancy (neutral, and +2) or a proton at each O, or a hydride beside each metal atom, relaxed, undid that and relaxed again, and kept any form that was over 0.04 eV lower with no O–O or metal–metal bond. A wider search can still find lower ones. A sputtered or ALD film isn't made so, and its structure may differ.", "known_errors": "At 34 sites r²SCAN's search was repeated with twice the effort and another seed. Of their 50 lowest barriers, 37 stayed within 0.05 eV. The rest moved by a median of 24%, and three several-fold, mostly as the defect began in another form. At the full cutoff and with opposite finite differences, 12 hops' r²SCAN prefactors moved by 0.08 of a decade (root mean square; 20%), but the harmonic approximation itself wasn't tested. Converged again in cells eight times as large, in r²SCAN at the lower cutoff, 61 barriers moved by 0.10 eV (root mean square; 12% of their mean), and most where the defect rearranges the film widely. Nine more had saddles whose filled level lay over r²SCAN's conduction edge or within 0.3 eV of it, and at least four of those ionised. Even with their electrons kept at the defect, the nine fell by 25% on average (17% in HSE06 at those structures), and two by over 75%. At the same structures, 31 r²SCAN barriers differed in VASP by 0.05 eV (root mean square; 6%). Against the RPA at the same structures, 36 barriers of defects with H were on average 12% lower in r²SCAN, and 7 to 8% in HSE06 and DD-PBE0, while HISS's scattered by 12%. For 24 of bare vacancies, the root mean square difference was 5% in HSE06 and DD-PBE0, 10% in r²SCAN and 14% in HISS. ", "lab_check": "We found no measurement of single hops in a film, or of H⁻'s, so only H⁺'s long-range diffusion was tested. For H⁺ in crystalline In₂O₃, HSE06's diffusivity at 450 °C was 6 times the measured one, within our bar of 30 times, but its activation energy was 44% (0.21 eV) too high, which misses our bar of 25%. In amorphous InGaZnO₄, HSE06's diffusivity (a geometric mean of eight cells) was off from four measured ones by a factor of 12 (from the logarithms' root mean square), within the bar of 30, being about 12 times too low at 100 °C and 19 times too high at 400. Its activation energy was 54% (0.44 eV) over the slope through those four, which misses the bar of 25%, and the other methods' were 46 to 68% over. The search was widened after the first comparison, in which HSE06 had a factor of 14 and 61%. The four are from one study, by way of a later paper's figure, of films rich in H whose ratio we took to be 1:1:1, and don't lie on one line: deuterium's slope up to 200 °C is 0.89 eV, and H's from 300 °C is 1.29. In crystalline ZnO, where we set no bar as measured slopes disagree, HSE06's diffusivity at 300 °C was about 85 times two measured ones, which traps may lower. Models of films' anneals and transistors' drift that were built on like calculations have missed their tests against measurements.", "cell": {"atoms": "In36 Ga18 Zn18 O99", "side_Å": 13.01, "film's_density_g/cm³": 6.1}, "site": "cell 2, site 155, an O that was chosen at random, apart from its cell's others", "charges": [{"charge": "+1", "start": {"hydrogen_is": "a hydroxyl", "hydrogen": [{"nearest_O_Å": 0.977, "next_O_Å": 2.0, "between_those_O_Å": 2.9, "nearest_O's_metals": "In at 2.18 Å (5 O), In at 2.28 Å (6 O), In at 2.38 Å (5 O)", "Bader_charge_e": 0.59}]}, "search": "16 relaxations at neighbouring places, 26 NEBs and 29 saddles", "hops": [{"hop": "the proton moves to another O", "saddles_on_the_way": 3, "H_moves_Å": [3.48], "film's_change": {"furthest_move": "O by 0.47 Å"}, "saddle": {"its_unstable_mode_moves_most": "H", "hydrogen": [{"nearest_O_Å": 1.197, "next_O_Å": 1.26, "between_those_O_Å": 2.39, "nearest_O's_metals": "In at 2.09 Å (5 O), In at 2.20 Å (5 O), In at 2.29 Å (6 O)", "Bader_charge_e": 0.6}], "atoms_within_3.5_Å_of_the_moving_H_xyz": "H 0.00 0.00 0.00; O 0.30 -1.04 -0.51; O 0.08 0.87 0.92; In 0.90 -0.95 1.71; O -2.04 0.45 -1.15; Zn 1.67 1.89 0.25; In 1.96 -0.36 -1.58; Zn -1.74 1.37 1.34; In -1.12 -1.05 -2.18; O 2.64 -0.02 0.54; O 1.92 1.68 -1.76; O -2.86 -0.29 1.69; O -0.74 -2.44 2.16; O -2.19 -2.36 -0.94", "imaginary_wavenumber_cm⁻¹": 932}, "end": {"hydrogen_is": "a hydroxyl", "hydrogen": [{"nearest_O_Å": 0.992, "next_O_Å": 1.79, "between_those_O_Å": 2.73, "nearest_O's_metals": "Zn at 2.01 Å (4 O), Zn at 2.11 Å (4 O), In at 2.23 Å (6 O)", "Bader_charge_e": 0.61}]}, "end_over_the_start_eV": {"r²SCAN": -0.18, "HSE06": -0.19, "DD-PBE0": -0.2, "HISS": -0.23, "HSE06, relaxed": -0.19}, "barrier_eV": {"r²SCAN": 0.36, "HSE06": 0.31, "DD-PBE0": 0.32, "HISS": 0.3, "HSE06, relaxed": 0.32}, "barrier's_range_across_methods": {"eV": 0.06, "percent_of_their_mean": 18}, "zero-point_change_eV": -0.09, "other_saddles_that_slow_it": [{"over_r²SCAN's_highest_eV": {"r²SCAN": -0.01, "HSE06": 0.06, "DD-PBE0": 0.06, "HISS": 0.1}, "imaginary_wavenumber_cm⁻¹": 432, "zero-point_change_eV": -0.04, "prefactor_THz": {"100 °C": 31.0, "250 °C": 29.0, "400 °C": 28.0}}, {"over_r²SCAN's_highest_eV": {"r²SCAN": -0.12, "HSE06": -0.01, "DD-PBE0": -0.01, "HISS": 0.07}, "imaginary_wavenumber_cm⁻¹": 93, "zero-point_change_eV": -0.04, "prefactor_THz": {"100 °C": 22.0, "250 °C": 20.0, "400 °C": 19.0}}], "rates": {"100 °C": {"prefactor_THz": 61.0, "log10_of_the_rate_per_second": {"r²SCAN": 8.6, "HSE06": 8.4, "DD-PBE0": 8.3, "HISS": 7.9, "HSE06, relaxed": 8.3}, "range_in_decades": 0.6, "H's_rate_over_D's": 2.4}, "250 °C": {"prefactor_THz": 22.0, "log10_of_the_rate_per_second": {"r²SCAN": 9.7, "HSE06": 9.6, "DD-PBE0": 9.6, "HISS": 9.3, "HSE06, relaxed": 9.6}, "range_in_decades": 0.3, "H's_rate_over_D's": 2.1}, "400 °C": {"prefactor_THz": 13.0, "log10_of_the_rate_per_second": {"r²SCAN": 10.3, "HSE06": 10.3, "DD-PBE0": 10.3, "HISS": 10.1, "HSE06, relaxed": 10.3}, "range_in_decades": 0.2, "H's_rate_over_D's": 1.9}}, "notes": ["Its rates, and H's over D's (in r²SCAN), count the other saddles given too, while the barrier and the prefactor beside them are those of r²SCAN's highest alone. A height over it is from single points at both saddles, as the search left them, with spin tested only at a narrow gap. Relaxed HSE06 takes HSE06's."]}, {"hop": "the proton moves to another O", "saddles_on_the_way": 1, "H_moves_Å": [1.36], "film's_change": {"furthest_move": "O by 0.59 Å", "move_over_0.5_Å": "1 O", "bonds_broken": "1 Zn–O", "bonds_made": "1 Zn–O"}, "saddle": {"its_unstable_mode_moves_most": "H", "hydrogen": [{"nearest_O_Å": 1.227, "next_O_Å": 1.25, "between_those_O_Å": 2.46, "nearest_O's_metals": "Ga at 1.93 Å (4 O), In at 2.16 Å (6 O), In at 2.43 Å (6 O)", "Bader_charge_e": 0.6}], "atoms_within_3.5_Å_of_the_moving_H_xyz": "H 0.00 0.00 0.00; O -0.02 -1.11 0.53; O -0.21 1.16 -0.42; In -2.17 -0.94 0.38; Ga 0.93 -2.09 -0.84; In 0.05 1.89 1.64; O -1.56 0.28 2.19; O 0.33 -1.26 -2.38; O 2.54 -1.30 -0.22; O 1.36 0.51 2.58; In 1.19 2.35 -1.50; O -2.96 0.43 -0.94; Zn 2.54 -0.89 1.67; In -0.15 -1.18 2.96; O -1.94 -2.16 -1.35; In -1.81 1.70 -2.09; O 1.89 2.79 0.51", "imaginary_wavenumber_cm⁻¹": 1023}, "end": {"hydrogen_is": "a hydroxyl", "hydrogen": [{"nearest_O_Å": 0.986, "next_O_Å": 1.91, "between_those_O_Å": 2.83, "nearest_O's_metals": "Ga at 2.05 Å (5 O), In at 2.22 Å (6 O), In at 2.45 Å (6 O)", "Bader_charge_e": 0.59}]}, "end_over_the_start_eV": {"r²SCAN": 0.4, "HSE06": 0.42, "DD-PBE0": 0.42, "HISS": 0.48, "HSE06, relaxed": 0.41}, "barrier_eV": {"r²SCAN": 0.61, "HSE06": 0.66, "DD-PBE0": 0.68, "HISS": 0.79, "HSE06, relaxed": 0.65}, "barrier's_range_across_methods": {"eV": 0.18, "percent_of_their_mean": 27}, "zero-point_change_eV": -0.14, "rates": {"100 °C": {"prefactor_THz": 950.0, "log10_of_the_rate_per_second": {"r²SCAN": 6.8, "HSE06": 6.1, "DD-PBE0": 5.8, "HISS": 4.3, "HSE06, relaxed": 6.3}, "range_in_decades": 2.4, "H's_rate_over_D's": 4.3}, "250 °C": {"prefactor_THz": 260.0, "log10_of_the_rate_per_second": {"r²SCAN": 8.6, "HSE06": 8.1, "DD-PBE0": 7.9, "HISS": 6.8, "HSE06, relaxed": 8.2}, "range_in_decades": 1.7, "H's_rate_over_D's": 2.9}, "400 °C": {"prefactor_THz": 130.0, "log10_of_the_rate_per_second": {"r²SCAN": 9.6, "HSE06": 9.2, "DD-PBE0": 9.1, "HISS": 8.2, "HSE06, relaxed": 9.3}, "range_in_decades": 1.3, "H's_rate_over_D's": 2.4}}}, {"hop": "the proton moves to another O", "saddles_on_the_way": 3, "H_moves_Å": [3.63], "film's_change": {"furthest_move": "O by 0.50 Å"}, "saddle": {"its_unstable_mode_moves_most": "H", "hydrogen": [{"nearest_O_Å": 1.174, "next_O_Å": 1.31, "between_those_O_Å": 2.41, "nearest_O's_metals": "In at 2.12 Å (5 O), In at 2.17 Å (6 O), In at 2.27 Å (5 O)", "Bader_charge_e": 0.6}], "atoms_within_3.5_Å_of_the_moving_H_xyz": "H 0.00 0.00 0.00; O -0.98 0.39 -0.52; O 0.97 -0.88 0.11; In -0.33 -1.18 -1.78; Zn -0.85 1.45 2.02; O 1.07 1.15 2.15; In -2.59 -0.89 0.42; O -1.35 -2.40 -0.45; In 2.66 -0.32 -0.99; In 1.62 -0.87 2.21; O -1.90 -0.28 2.23; Zn 2.43 1.89 0.92; In -2.32 1.99 -1.11; O 1.41 -0.95 -2.82; O 2.66 1.73 -1.16; O -2.00 2.67 0.98", "imaginary_wavenumber_cm⁻¹": 1015}, "end": {"hydrogen_is": "a hydroxyl", "hydrogen": [{"nearest_O_Å": 1.015, "next_O_Å": 1.65, "between_those_O_Å": 2.66, "nearest_O's_metals": "In at 2.12 Å (5 O), In at 2.18 Å (6 O), In at 2.37 Å (5 O)", "Bader_charge_e": 0.62}]}, "end_over_the_start_eV": {"r²SCAN": -0.03, "HSE06": -0.01, "DD-PBE0": 0.0, "HISS": 0.01, "HSE06, relaxed": 0.0}, "barrier_eV": {"r²SCAN": 0.64, "HSE06": 0.69, "DD-PBE0": 0.7, "HISS": 0.78, "HSE06, relaxed": 0.69}, "barrier's_range_across_methods": {"eV": 0.13, "percent_of_their_mean": 19}, "zero-point_change_eV": -0.12, "rates": {"100 °C": {"prefactor_THz": 360.0, "log10_of_the_rate_per_second": {"r²SCAN": 5.9, "HSE06": 5.3, "DD-PBE0": 5.1, "HISS": 4.1, "HSE06, relaxed": 5.3}, "range_in_decades": 1.8, "H's_rate_over_D's": 5.1}, "250 °C": {"prefactor_THz": 94.0, "log10_of_the_rate_per_second": {"r²SCAN": 7.8, "HSE06": 7.4, "DD-PBE0": 7.2, "HISS": 6.5, "HSE06, relaxed": 7.3}, "range_in_decades": 1.3, "H's_rate_over_D's": 3.1}, "400 °C": {"prefactor_THz": 48.0, "log10_of_the_rate_per_second": {"r²SCAN": 8.9, "HSE06": 8.5, "DD-PBE0": 8.4, "HISS": 7.9, "HSE06, relaxed": 8.5}, "range_in_decades": 1.0, "H's_rate_over_D's": 2.4}}}]}, {"charge": "−1", "start": {"hydrogen_is": "H on metal", "hydrogen": [{"nearest_O_Å": 2.585, "its_metals": "In at 1.75 Å (5 O)", "Bader_charge_e": -0.4}]}, "search": "41 relaxations at neighbouring places, 16 NEBs and 23 saddles", "ionising": "It can give electrons to the conduction band, as it becomes a hydroxyl. In r²SCAN the lowest such way found has its top 0.84 eV over the start. That is only an upper bound, and has no rate, since the band lies well over its true edge at this k-point.", "hops": [{"hop": "H moves among the metals", "saddles_on_the_way": 2, "H_moves_Å": [2.65], "film's_change": {"furthest_move": "O by 1.31 Å", "move_over_0.5_Å": "3 O and 1 Zn", "bonds_broken": "1 Zn–O", "bonds_made": "2 In–O and 1 Zn–O"}, "saddle": {"its_unstable_mode_moves_most": "H", "hydrogen": [{"nearest_O_Å": 2.497, "its_metals": "Zn at 1.69 Å (4 O)", "Bader_charge_e": -0.47}], "atoms_within_3.5_Å_of_the_moving_H_xyz": "H 0.00 0.00 0.00; Zn -1.15 -0.96 -0.78; Ga -0.46 2.18 -0.96; O -0.88 -2.15 0.90; O 1.33 1.64 -1.37; In 2.56 0.01 -0.40; O -0.74 2.36 0.81; O -1.29 1.05 -2.17; Ga -0.18 -1.42 2.40; O -0.07 -1.56 -2.33; O 2.03 -2.16 0.03; Zn 1.16 2.40 1.40; In 0.67 0.34 -3.04; O 2.64 0.94 1.52; O -1.11 0.07 3.05; In -2.26 1.59 1.94", "imaginary_wavenumber_cm⁻¹": 148}, "end": {"hydrogen_is": "H on metal", "hydrogen": [{"nearest_O_Å": 2.472, "its_metals": "Zn at 1.68 Å (3 O), In at 2.01 Å (5 O)", "Bader_charge_e": -0.46}]}, "end_over_the_start_eV": {"r²SCAN": 0.36, "HSE06": 0.43, "DD-PBE0": 0.43, "HISS": 0.44, "HSE06, relaxed": 0.42}, "barrier_eV": {"r²SCAN": 0.68, "HSE06": 0.76, "DD-PBE0": 0.77, "HISS": 0.84, "HSE06, relaxed": 0.76}, "barrier's_range_across_methods": {"eV": 0.16, "percent_of_their_mean": 21}, "zero-point_change_eV": -0.05, "rates": {"100 °C": {"prefactor_THz": 36.0, "log10_of_the_rate_per_second": {"r²SCAN": 4.3, "HSE06": 3.3, "DD-PBE0": 3.2, "HISS": 2.2, "HSE06, relaxed": 3.3}, "range_in_decades": 2.2, "H's_rate_over_D's": 1.3}, "250 °C": {"prefactor_THz": 29.0, "log10_of_the_rate_per_second": {"r²SCAN": 6.9, "HSE06": 6.2, "DD-PBE0": 6.0, "HISS": 5.3, "HSE06, relaxed": 6.2}, "range_in_decades": 1.5, "H's_rate_over_D's": 1.2}, "400 °C": {"prefactor_THz": 25.0, "log10_of_the_rate_per_second": {"r²SCAN": 8.3, "HSE06": 7.7, "DD-PBE0": 7.6, "HISS": 7.1, "HSE06, relaxed": 7.7}, "range_in_decades": 1.2, "H's_rate_over_D's": 1.2}}}, {"hop": "H moves among the metals", "saddles_on_the_way": 3, "at_the_highest": "a rearrangement on the way", "H_moves_Å": [1.77], "film's_change": {"furthest_move": "O by 1.60 Å", "move_over_0.5_Å": "3 O", "bonds_broken": "2 Zn–O", "bonds_made": "1 In–O and 2 Zn–O"}, "saddle": {"its_unstable_mode_moves_most": "O", "hydrogen": [{"nearest_O_Å": 2.564, "its_metals": "Zn at 1.74 Å (3 O), Ga at 1.93 Å (4 O)", "Bader_charge_e": -0.48}], "moving_O's_metals": "Ga at 1.78 Å (4 O), In at 2.00 Å (5 O)", "atoms_within_3.5_Å_of_the_moving_O_xyz": "O 0.00 0.00 0.00; Ga 0.95 -0.46 -1.43; In -0.86 -0.95 1.54; Zn -2.26 0.61 -1.07; O -2.55 0.66 0.95; O 0.98 1.08 -2.42; Zn 2.69 -0.63 0.83; H 1.82 -2.13 0.69; O 0.26 -1.81 -2.48; O 2.06 0.01 2.52; O -2.36 -1.13 -1.94; O -1.40 2.92 -0.98; O -2.29 -2.37 0.82; O 2.77 -1.11 -1.67; O -0.93 0.21 3.34", "imaginary_wavenumber_cm⁻¹": 128}, "end": {"hydrogen_is": "H on metal", "hydrogen": [{"nearest_O_Å": 2.411, "its_metals": "Zn at 1.65 Å (3 O), Ga at 1.74 Å (4 O)", "Bader_charge_e": -0.45}]}, "end_over_the_start_eV": {"r²SCAN": 0.27, "HSE06": 0.29, "DD-PBE0": 0.29, "HISS": 0.26, "HSE06, relaxed": 0.28}, "barrier_eV": {"r²SCAN": 0.71, "HSE06": 0.73, "DD-PBE0": 0.75, "HISS": 0.82, "HSE06, relaxed": 0.73}, "barrier's_range_across_methods": {"eV": 0.11, "percent_of_their_mean": 15}, "zero-point_change_eV": -0.03, "rates": {"100 °C": {"prefactor_THz": 22.0, "log10_of_the_rate_per_second": {"r²SCAN": 3.8, "HSE06": 3.4, "DD-PBE0": 3.3, "HISS": 2.2, "HSE06, relaxed": 3.5}, "range_in_decades": 1.5, "H's_rate_over_D's": 1.1}, "250 °C": {"prefactor_THz": 18.0, "log10_of_the_rate_per_second": {"r²SCAN": 6.4, "HSE06": 6.2, "DD-PBE0": 6.1, "HISS": 5.3, "HSE06, relaxed": 6.3}, "range_in_decades": 1.1, "H's_rate_over_D's": 1.1}, "400 °C": {"prefactor_THz": 17.0, "log10_of_the_rate_per_second": {"r²SCAN": 7.9, "HSE06": 7.7, "DD-PBE0": 7.6, "HISS": 7.1, "HSE06, relaxed": 7.8}, "range_in_decades": 0.9, "H's_rate_over_D's": 1.1}}}]}], "note_on_the_runs": "A run of rough relaxations has up to four, with the time of all and the steps of the longest.", "run_times": ["rough r²SCAN relaxations of a search, in our DFT code, 16 runs (172 atoms): 128 to 751 s each on 8 vCPUs (AMD EPYC, Intel Xeon).", "rough r²SCAN bands, with their saddles and descents, in our DFT code, 42 runs (172 atoms): 144 to 2,752 s each on 8 vCPUs (AMD EPYC).", "r²SCAN saddle search and single point, in our DFT code, 6 runs (172 atoms): 308 to 369 s each on 8 vCPUs (AMD EPYC).", "single points in HSE06, DD-PBE0, HISS, with the search for lower states, in our DFT code, 10 runs (172 atoms): 39 to 63 s each on one H200.", "HSE06 saddle search and single point, in our DFT code, 5 runs (172 atoms): 28 to 34 s each on one H200.", "r²SCAN relaxation and single point, in our DFT code, 5 runs (172 atoms): 255 to 307 s each on 8 vCPUs (AMD EPYC).", "HSE06 relaxation and single point, in our DFT code, 5 runs (172 atoms): 21 to 30 s each on one H200.", "the whole cell's rough r²SCAN force constants, by finite differences, in our DFT code, 6 runs (172 atoms): 172 to 202 s each on one H200.", "the whole cell's rough r²SCAN force constants, by finite differences, in our DFT code, 3 runs (172 atoms): 198 to 226 s each on one H100.", "single points in r²SCAN, HSE06, DD-PBE0, HISS, with the search for lower states, in our DFT code, 3 runs (172 atoms): 45 to 55 s each on one H100."]}